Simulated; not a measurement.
{"fragment": "SiHI3", "formula": "SiHI3", "face": "Cu(111)", "about": "Part of a network of reactions for the thermal atomic layer deposition of Cu on itself. The slab was cut from the crystal at rev-vdW-DF2's lattice (a = 3.608 Å), and is 6.2 Å thick, with its lowest 50% of atoms held. In rev-vdW-DF2's tests of this slab with Cl, CO and an adatom, a finer k-mesh than the energies' moved an energy of adsorption by up to 0.02 eV (1.4%), a wider cell (where the site was the same) by 0.03 eV (2.2%), and more held layers by 0.04 eV (3.0%), where the percentages are of those energies' mean size.", "method": "Plane-wave PAW DFT. rev-vdW-DF2 made the structures and vibrations, from starts that learned potentials proposed, and r²SCAN+rVV10, optB88-vdW and RPBE are single points on those structures. optB88-vdW is close kin to rev-vdW-DF2, so their agreement shows little, and RPBE has no dispersion, so it binds large fragments too weakly. A star marks what is adsorbed. Each fragment is alone in its cell on a clean face, where a film that grows is crowded and rough. Energies are electronic, with no zero-point energy unless they say so. The slab is Cu64, with its lowest 32 atoms held, in a cell of 0.90 nm² by 25 Å, with a dipole correction. Its k-mesh is 2×2 shifted for structures and 4×4 shifted for energies, which are extrapolated from a Gaussian smearing of 0.2 eV. Each energy had a search for lower electronic states. rev-vdW-DF2's also tested for a magnet, and the other methods have spin only where it found one. Free molecules and solids were relaxed in rev-vdW-DF2 too, in cells and meshes of their own, and each method has one cutoff for them and the slab. Atoms count as bonded within 1.22 times the sum of their covalent radii plus 0.1 Å, and hollows of different stacking aren't told apart. Wavenumbers are with the slab held still, so by the reduced mass the stretch of a bond to one of its atoms is too low, by up to about half where that atom is much the lighter.", "search": "The learned potential PET-MAD relaxed 112 starts, which were made by bringing the free molecule down onto the face, so a form that lies behind a barrier isn't among them. It then tried 64 changes to the lowest. Another learned potential relaxed 144 more starts. DFT relaxed 5 of the proposed structures.", "known_errors": ["Against 9 binding energies of H, O and small molecules on Ru, Rh and Ir, derived from measurements, the mean absolute error was 0.33 eV (29% of the mean size) in rev-vdW-DF2, 0.49 (43%) in r²SCAN+rVV10, 0.33 (29%) in optB88-vdW and 0.29 (25%) in RPBE. In rev-vdW-DF2, all of them were too strong. RPBE's error is mostly that of NH₃ and two alkanes, which it binds too weakly or not at all. In rev-vdW-DF2, 7 differences between them of over 0.2 eV (0.61 on average) were 25% off, and 100% had the right sign. So rev-vdW-DF2 missed our pass mark (0.2 eV and 25%, with differences under 50% off and 85% right in sign). Trends between faces are barely tested. No measured case had a halogen, a precursor or a large ligand, or was on Mo or a compound.", "A random 75 early fragments were searched again, about three times as hard and from another seed. In rev-vdW-DF2 that found a state over 0.1 eV lower (3% of a mean formation energy) in 6 of them, by at most 0.8 eV. The larger ones among them had had about 50 to 65 starts on PET-MAD, where later ones have 112."], "first_starts_that_became_something_else_on_PET-MAD": {"SiI* + H* + 2 I*": 37, "SiH* + 3 I*": 22, "SiHI* + 2 I*": 22, "H* + 3 I* + Si*": 12, "others": 4}, "adsorption_energy_eV": {"reaction": "SiHI3(g) → SiHI3*", "rev-vdW-DF2": -0.86, "r²SCAN+rVV10": -1.15, "optB88-vdW": -0.93, "RPBE": 0.67, "range": "1.82 eV, 202% of their mean size (0.29 eV without RPBE)", "signs": "differ, but only by RPBE's"}, "formation_energy_eV": {"reaction": "3 HI(g) + SiH4(g) → SiHI3* + 3 H2(g)", "rev-vdW-DF2": -2.88, "r²SCAN+rVV10": -3.25, "optB88-vdW": -2.99, "RPBE": -1.13, "range": "2.12 eV, 83% of their mean size (0.37 eV without RPBE)", "signs": "agree"}, "desorption": {"about": "Whole, by detailed balance with an ideal gas, assuming that every collision sticks with no barrier, on 15 sites a nm². It may react sooner. The adsorbate's atoms vibrate harmonically on a rigid slab, with imaginary modes and those under 50 cm⁻¹ raised to that, which understates the entropy of what is loosely bound.", "°C": [200, 300, 400], "rev-vdW-DF2_zero_point_change_on_adsorbing_eV": -0.03, "free_energy_of_adsorption_at_10_Pa_eV": {"rev-vdW-DF2": [0.41, 0.67, 0.92], "r²SCAN+rVV10": [0.13, 0.38, 0.64], "optB88-vdW": [0.35, 0.6, 0.85]}, "log10_rate_constant_per_s": {"rev-vdW-DF2": [8.0, 9.4, 10.4], "r²SCAN+rVV10": [5.0, 6.9, 8.3], "optB88-vdW": [7.3, 8.9, 9.9], "range": [3.0, 2.5, 2.1]}, "unbound_at_this_structure_or_too_weakly_bound_for_a_rate_in": ["RPBE"]}, "in_rev-vdW-DF2": {"bonded": "I to 1 Cu (×3)", "bonds_to_the_slab_Å": {"I1–Cu(s)": [2.83], "I4–Cu(s)": [2.84], "I5–Cu(s)": [2.84]}, "own_bonds_Å": {"I1–Si2": 2.53, "Si2–H3": 1.5, "Si2–I4": 2.53, "Si2–I5": 2.52}, "bader_charge_e": 0.0, "bader_charges_e": {"I1": -0.3, "Si2": 1.52, "H3": -0.6, "I4": -0.3, "I5": -0.32}, "work_function_eV": {"clean": 5.02, "with_it": 4.0}, "d_band_centre_of_the_bonded_atoms_when_clean_eV": -2.44, "largest_move_of_a_slab_atom_Å": 0.05, "wavenumbers_cm-1": "14 15 16 35 38 38 64 64 93 206 287 296 532 535 2073", "poses_and_their_eV_above_it_on_the_structures_mesh": [["I to 1 Cu (×3)", 0.0], ["I to 1 Cu (×3)", 0.03]], "structure_Å": "I1 0.00 0.00 2.71; Si2 0.02 2.34 3.66; H3 0.01 2.35 5.16; I4 2.04 3.53 2.71; I5 -2.02 3.52 2.76; Cu(s) -0.05 0.90 0.02; Cu(s) 1.23 3.12 0.02; Cu(s) -1.34 3.12 0.03"}, "doubts": ["Some of these results are doubtful; see the notes after them."], "notes_on_the_results": {"doubts": ["In DFT 1 of its 5 starts didn't stay whole, and the lowest of those became SiHI2* + I*, so this minimum may be a high and short-lived one, whose energy is no guide to how strongly the face binds it."]}, "run_times": ["a search for a fragment's poses with the learned potential PET-MAD (69 atoms): 973 s on 16 vCPUs (Intel Xeon).", "relaxations with a learned potential, and not DFT (69 atoms): 16 s on one shared H100.", "rev-vdW-DF2 relaxation of a slab, 6 runs (64 to 69 atoms): 33 to 303 s each on 16 vCPUs (AMD EPYC, Intel Xeon).", "rev-vdW-DF2 single point on a slab, with a search for lower electronic states, 3 runs (64 to 69 atoms): 22 to 877 s each on 16 vCPUs (AMD EPYC, Intel Xeon).", "r²SCAN+rVV10 single point on a slab, with a search for lower electronic states, 2 runs (64 to 69 atoms): 210 to 701 s each on 16 vCPUs (AMD EPYC, Intel Xeon).", "optB88-vdW single point on a slab, with a search for lower electronic states, 2 runs (64 to 69 atoms): 73 to 190 s each on 16 vCPUs (Intel Xeon).", "RPBE single point on a slab, with a search for lower electronic states, 2 runs (64 to 69 atoms): 50 to 88 s each on 16 vCPUs (AMD EPYC, Intel Xeon).", "rev-vdW-DF2 force constants of an adsorbate by finite differences in the DFT code (69 atoms): 352 s on 16 vCPUs (AMD EPYC)."]}